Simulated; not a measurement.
{"formula": "ZrPtZnIn", "space_group": "F-43m", "property": "Bader charges", "method": {"name": "r²SCAN, with Bader's analysis of the density", "program": "our DFT code", "known_error": "In our tests on over 100 crystals, our DFT code's and VASP's mean charges of an element differed by 0.01 e in the median, and by about 0.3 e at most, in perchlorates, where our DFT code's match a calculation with all the electrons."}, "notes": ["A Bader charge is not an oxidation state: in a salt it's usually smaller, and in an alloy it also counts how the atoms share the space.", "Our own script averages the atoms' charges, and gives any maximum of the density on a bond between two like atoms of a non-metal or metalloid to those atoms.", "Electrons between the atoms, as in an electride, count as an atom's unless the density has a maximum there.", "The values leave out spin–orbit coupling."], "values": {"mean_charges_e": {"Zr": 1.58, "Pt": -1.66, "Zn": -0.25, "In": 0.32}, "mean_basin_volumes_Å3": {"Zr": 14.1, "Pt": 24.0, "Zn": 15.8, "In": 17.7}}, "structure": {"cell": {"a": 6.59}, "sites": [["Zr", "4a", 0, 0, 0], ["Pt", "4c", 0.25, 0.25, 0.25], ["Zn", "4d", 0.75, 0.75, 0.75], ["In", "4b", 0.5, 0.5, 0.5]], "relaxed_in": "r²SCAN", "starting_structure": "a calculated one from the Alexandria database"}, "ground_state": {"method": "r²SCAN", "program": "our DFT code", "energy_above_hull_meV_per_atom": 95, "magnetic_order": "none"}, "run_times": {"this_property": ["Our DFT code, r²SCAN single point with Bader charges (4 atoms, 14×14×14 k-mesh): 16 s on 4 vCPUs (AMD EPYC)."]}}